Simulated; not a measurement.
{"formula": "TiNi14Al", "space_group": "P4/mmm", "property": "plasma frequency and Fermi velocity", "method": {"name": "r²SCAN", "program": "The DFT code and BoltzTraP2 26.3.1", "known_error": "In our tests on 28 metals, its plasma frequencies missed the measured ones by 13% in the median and were mostly too high, most of all in the magnets Fe and FeSn, at 1.7 and 2.6 times the measured."}, "notes": ["BoltzTraP2 interpolated the bands from 735 irreducible k-points. The sums over the Fermi surface are at 300 K, without spin–orbit coupling. The plasma frequency is Drude's, unscreened. All electrons are taken to have one mean free path λ, which isn't calculated. Correlations that make electrons heavier are left out.", "These are the figures of the magnetic order that is given, and can change much with that order.", "The remaining notes are on the crystal's structure and ground state.", "r²SCAN can give a metal moments that are too large, or that the real one lacks, and can choose the wrong order."], "values": {"plasma_frequency_eV": 3.37, "rms_fermi_velocity_1e5_m_per_s": 2.13, "resistivity_times_mean_free_path_1e-16_ohm_m2": 13.1, "lowest_plasma_frequency_eV": 2.79, "highest_plasma_frequency_eV": 3.63, "resistivity_times_mean_free_path_along_best_axis_1e-16_ohm_m2": 12.1, "resistivity_times_mean_free_path_along_worst_axis_1e-16_ohm_m2": 15.7, "spin_polarisation_of_current_percent": 47}, "structure": {"cell": {"a": 4.967, "c": 7.054}, "sites": [["Ti", "1a", 0, 0, 0], ["Ni", "1b", 0, 0, 0.5], ["Ni", "1d", 0.5, 0.5, 0.5], ["Ni", "2e", 0, 0.5, 0.5], ["Ni", "2f", 0, 0.5, 0], ["Ni", "8r", 0.2508, 0.2508, 0.256], ["Al", "1c", 0.5, 0.5, 0]], "relaxed_in": "r²SCAN", "starting_structure": "a calculated one from the Alexandria database"}, "ground_state": {"method": "r²SCAN", "program": "dft", "energy_above_hull_meV_per_atom": 40, "magnetic_order": "ferromagnetic"}, "notes_on_the_results": {"notes": ["The plasma frequency is 3.63 eV in the ab plane and 2.79 along c, with a root mean square of 3.37.", "The resistivity times λ is 12.1 × 10⁻¹⁶ Ω m² in the ab plane and 15.7 along c, with a harmonic mean of 13.1.", "The mean plasma frequency is 2.89 eV for the majority spin and 1.74 eV for the minority spin, which add in squares. In these sums the two spins have 0.12 and 0.92 states per eV and atom, with root-mean-square velocities of 5.29 and 1.17 × 10⁵ m/s. With one relaxation time, the current's spin polarisation is 47%, in favour of the majority spin."]}, "run_times": {"this_property": ["r²SCAN single point with band energies, 12 runs (16 atoms, 1,176 k-points, spin-polarised): from 21 s (bands at 54 k-points) to 2.6 min (bands at 160 k-points) on 16 vCPUs, summing to 15 min.", "BoltzTraP2, band interpolation and Boltzmann transport, 4 runs (16 atoms, 24 bands): from 7 s (54 irreducible k-points) to 13 s (735 irreducible k-points) on 4 vCPUs (Intel Xeon), summing to 37 s.", "Together these used 4.0 vCPU-hours."]}}